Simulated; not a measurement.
{"formula": "CdGaSbSe", "space_group": "R3m", "property": "point defect", "of": {"defect": "Ga on Cd's site"}, "method": {"name": "HSE06 supercell at one k-point, with the atoms held where r²SCAN+rVV10 left them after a search in PBEsol, and corrected for its size", "program": "VASP 6.6.1, with our DFT code for the band gap and the permittivities, and pydefect 0.10.1 for the correction"}, "notes": ["Charges from +1 to −1 were calculated, in a supercell of 48 atoms whose images lie 11.4 Å apart. There, at one mean-value k-point, away from Γ, VASP relaxed twelve defect structures with PBEsol, and then, with r²SCAN+rVV10, the best at each charge that the defect held. A relaxation stops, often at its first step in the second functional, once it is predicted to gain under 4 meV more in the first or 8 meV in the second, and that gain is counted. One that runs out of steps may have up to 50 meV left. The size correction (after Kumagai and Oba) uses a static permittivity of 12.5 to 12.9 by axis.", "Only the nearest neighbours are listed, so longer bonds may be left out.", "A shallow level's depth isn't the hybrid's own, since the model takes its mass and permittivity from the study in r²SCAN.", "The remaining notes are on the crystal's structure and ground state.", "Without spin–orbit coupling, a narrow gap in r²SCAN+rVV10 of a compound of Sb, Te, Hg or Tl can be too wide as well as too narrow.", "With spin–orbit coupling a gap in r²SCAN+rVV10 is usually too narrow, so it needn't be nearer the real one than the gap without."], "structure": {"cell": {"a": 4.305, "c": 21.238}, "sites": [["Cd", "3a", 0, 0, 0], ["Ga", "3a", 0, 0, 0.4956], ["Sb", "3a", 0, 0, 0.8692], ["Se", "3a", 0, 0, 0.3799]], "relaxed_in": "r²SCAN+rVV10", "starting_structure": "a guess, made by putting other elements into a structure that a learned potential had relaxed, and scaling its cell"}, "values": {"host_band_gap_eV": 0.97, "stable_charges": [1, 0], "transition_levels": [{"charges": "+1/0", "above_valence_band_eV": 0.97, "below_conduction_band_eV": 0.0, "kind": "shallow donor"}]}, "ground_state": {"method": "r²SCAN+rVV10", "program": "our DFT code", "energy_above_hull_meV_per_atom": 13, "magnetic_order": "none"}, "notes_on_the_results": {"notes": ["VASP then ran HSE06 on three of the defect's structures and on the perfect cell, with the atoms held. Those are the states that were stable in r²SCAN or might become so, and the hybrid hasn't tested any other charge. The valence-band top is the perfect cell's highest level, moved by r²SCAN's step from its k-point to the true top, and the gap of 1.0 eV is HSE06's by our DFT code. These values leave out spin–orbit coupling, which narrows the ground state's gap by 0.20 eV.", "As the Fermi level rises through the gap, the defect's charge goes from +1 to 0. (+1/0) is shallow: no deeper state of its electron was found, and a hydrogen-like model with a calculated band mass of 0.088 free-electron masses binds it by under 0.01 eV. No negative state was found to be stable in the gap (though the crossing (+1/−1) lies only 0.32 eV inside the conduction band).", "Counting from the valence-band top, the study from r²SCAN+rVV10's energies, in the same gap, has (+1/0) shallow, under 0.01 eV from the conduction-band bottom by a hydrogen-like model.", "At a charge of +1, it has 3 Se at 2.51 Å and 1 Sb at 2.69 Å, where Cd had 3 Se at 2.68 Å and 1 Sb at 2.78 Å."], "on_the_method": {"known_error": "This sort of defect wasn't checked systematically, but donors' levels deeper than 0.1 eV were 0.3 eV from measured ones on average, and anion vacancies' 0.5 eV."}}, "run_times": {"this_property": ["Our DFT code, r²SCAN single point, 2 runs (4 atoms): 6 s (108 k-points) and 8 s (392 k-points) on 4 vCPUs (AMD EPYC).", "Our DFT code, r²SCAN single point with band energies, 4 runs (4 atoms, 196 k-points): from 7 s (bands at 21 k-points) to 24 s (bands at 150 k-points) on 4 vCPUs (AMD EPYC), summing to 47 s.", "Our DFT code, HSE06 single point with band energies (4 atoms, 196 k-points, bands at 3 k-points): 65 s on 16 vCPUs (AMD EPYC).", "Our DFT code, r²SCAN single point with band energies (4 atoms, 196 k-points, bands at 4 k-points): 8 s on 4 vCPUs (AMD EPYC).", "Our DFT code, r²SCAN DFPT Γ-point phonons, permittivity and Born charges with their ground state (4 atoms, 392 k-points, further k-points of its own for the field's response): 49 s on 16 vCPUs (AMD EPYC).", "pydefect, finite-size charge corrections, 14 runs: 2 to 3 s each on 4 vCPUs, summing to 30 s.", "Its runs, timed or not, include those on the perfect crystal, and the semilocal search for the defect's structures."]}}